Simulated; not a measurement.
{"formula": "Rb2GaNpBr6", "space_group": "P2_1/c", "property": "magnetic ground state among collinear orders", "method": {"name": "r²SCAN+U (U = 1 eV on Np)", "program": "dft", "known_error": "Our tests don't give its error for the magnetic order of a compound of Np or Pu, and it can choose the wrong order, or give one to a crystal that really has none."}, "notes": ["The moments are spins alone, and a site's is that within a sphere whose radius is about 0.4 of its atom's shortest bond.", "The values with spin–orbit coupling rest on a further run, with no atom moved and the spins started along c. All the others leave it out. A small change in an actinide's spin doesn't show that the coupling matters little.", "The moments on neptunium are the spins alone, without the orbital moment, which opposes the spin and is usually as large or larger. The real moments on neptunium, and their order, may be quite different, or they may vanish."], "caution": "Some of these results are doubtful; see the notes after them.", "values": {"magnetic_order": "ferromagnetic", "kind_of_order_is_decided_in_this_method": false, "net_moment_μB_per_formula_unit": 4.0, "magnetisation_T": 0.12, "site_moments_μB": {"Np": 3.77}, "with_spin_orbit": {"sizes_of_spin_moments_μB": {"Np": 3.65}, "net_spin_moment_μB_per_formula_unit": 3.88}, "without_it_on_the_same_k_points": {"sizes_of_spin_moments_μB": {"Np": 3.77}, "net_spin_moment_μB_per_formula_unit": 4.0}, "list_of_orders": [{"order": "spins opposed in none of the Np–Np pairs at 7.81 Å and half at 8.05 Å", "energy_meV_per_magnetic_atom": -0.1}, {"order": "parallel spins", "energy_meV_per_magnetic_atom": 0}, {"order": "spins opposed in all of the Np–Np pairs at 7.81 Å and all at 8.05 Å", "energy_meV_per_magnetic_atom": 0.0}, {"order": "spins opposed in all of the Np–Np pairs at 7.81 Å and none at 8.05 Å", "energy_meV_per_magnetic_atom": 0.0}]}, "structure": {"cell": {"a": 7.813, "b": 8.479, "c": 13.677, "beta": 123.57}, "sites": [["Rb", "4e", 0.2182, 0.0819, 0.7501], ["Ga", "2a", 0, 0, 0], ["Np", "2d", 0.5, 0, 0.5], ["Br", "4e", 0.1451, 0.1851, 0.4479], ["Br", "4e", 0.2707, 0.7068, 0.4485], ["Br", "4e", 0.3638, 0.0325, 0.2562]], "relaxed_in": "r²SCAN+U (U = 1 eV on Np)", "starting_structure": "a calculated one from the Alexandria database"}, "ground_state": {"method": "r²SCAN+U", "program": "dft", "energy_above_hull_meV_per_atom": 64}, "notes_on_the_results": {"notes": ["By their coarse meshes of k-points, the list's energies can be several meV off.", "The magnetic order is undecided, since the lowest states are too close to rank with confidence. One of them has opposed spins and no net moment, and the values are for another. The spins lie 7.8 Å or more apart and hardly couple, so they would be paramagnetic at all but the lowest temperatures.", "This is the lowest state found from six collinear starts. The list's distances and energies, per Np, are from rougher runs with fewer k-points, on the structure relaxed from parallel spins. With the two compared states relaxed and with the full k-points, none of them lies lower. In the rougher runs, an opposed order at 0.0 meV per Np has a gap in r²SCAN+U that is 0.09 eV wider than parallel spins'. The list leaves out further states, from +0.1 up.", "The electrons with a U may settle in several states, and this is the lowest that a search found in this cell."]}}